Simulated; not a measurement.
{"series": "Exchange of hydroxide, oxide or water for C₂H₂O₄, to give Ge(IV) with 1 × oxalate, at a net charge of q", "what_changes": "the net charge q, by protons", "about": "These values are gathered from the members' own records, and the series may have further members that aren't given here. A pair of members is compared in the methods that have both. The methods disagree on it if two put it in opposite orders, each by more than any stated margin, and it's otherwise too close to tell if one is within that margin. Signs are counted likewise. A percentage is null where the mean size is within the margin. Agreement between methods doesn't show that they're right.", "quantities": [{"quantity": "log₁₀ K of exchange, with 12 outer waters", "methods_and_checks": ["Single points in def2-TZVPD and SMD water, with any CCSD(T) in a local approximation (DLPNO) and near its basis limit, on B3LYP-D4's structures and vibrations of the lowest forms that a learned potential proposed, at 25 °C. Any CCSD(T) has ωB97M-V's outer waters. All methods share their arrangements, which scatter by about 6 kJ/mol a solute, so small differences between members may be chance. We found too few measured constants of this sort to check it. As a rough guide, this is the check of our binding constants. Against 553 binding constants that were measured, or follow from measured constants, ωB97M-V's values with 12 outer waters were 2.5 powers of ten off on average (50% of their mean size), with a mean error of +1.8."], "members": [{"member": "q = 0", "note": "[Ge(OH)₄] + C₂H₂O₄ ⇌ [Ge(C₂O₄)(OH)₂(H₂O)₂].", "ωB97M-V": 4.6, "PBE0-D3(BJ)": 2.6, "r²SCAN-D4": 4.1, "CCSD(T)": 1.2}, {"member": "q = −1", "note": "[Ge(OH)₅]⁻ + C₂H₂O₄ ⇌ [Ge(C₂O₄)(OH)₃(H₂O)]⁻ + H₂O.", "ωB97M-V": 11.4, "PBE0-D3(BJ)": 11.1, "r²SCAN-D4": 10.6, "CCSD(T)": 10.0}, {"member": "q = −2", "note": "[Ge(OH)₆]²⁻ + C₂H₂O₄ ⇌ [Ge(C₂O₄)(OH)₄]²⁻ + 2 H₂O.", "ωB97M-V": 16.6, "PBE0-D3(BJ)": 16.6, "r²SCAN-D4": 14.1, "CCSD(T)": 17.5}], "agreement": {"margin": 0.5, "all methods": {"on_each_member's_sign": {"agree": 3, "disagree": 0}, "on_each_pair's_order": {"agree": 3, "disagree": 0}}, "PBE0-D3(BJ) against ωB97M-V": {"on_each_member's_sign": {"agree": 3, "disagree": 0}, "on_each_pair's_order": {"agree": 3, "disagree": 0}, "mean_difference": -0.767, "mean_absolute_difference_as_percent_of_the_mean_size": 7.1, "mean_absolute_difference_in_changes_between_members_as_percent_of_their_mean_size": 16.7}, "r²SCAN-D4 against ωB97M-V": {"on_each_member's_sign": {"agree": 3, "disagree": 0}, "on_each_pair's_order": {"agree": 3, "disagree": 0}, "mean_difference": -1.27, "mean_absolute_difference_as_percent_of_the_mean_size": 11.7, "mean_absolute_difference_in_changes_between_members_as_percent_of_their_mean_size": 16.7}, "CCSD(T) against ωB97M-V": {"on_each_member's_sign": {"agree": 3, "disagree": 0}, "on_each_pair's_order": {"agree": 3, "disagree": 0}, "mean_difference": -1.3, "mean_absolute_difference_as_percent_of_the_mean_size": 17.5, "mean_absolute_difference_in_changes_between_members_as_percent_of_their_mean_size": 35.8}}}, {"quantity": "log₁₀ K of exchange, with no outer waters", "methods_and_checks": ["Single points in def2-TZVPD and SMD water, with any CCSD(T) in a local approximation (DLPNO) and near its basis limit, on B3LYP-D4's structures and vibrations of the lowest forms that a learned potential proposed, at 25 °C. Each species' form was chosen by ωB97M-V, allowing for outer waters, and so needn't be its lowest without them, or in another method. We found too few measured constants of this sort to check it. As a rough guide, this is the check of our binding constants. Against 553 binding constants that were measured, or follow from measured constants, ωB97M-V's values with no outer waters were 9.3 powers of ten off on average (185% of their mean size), with a mean error of +9.3."], "members": [{"member": "q = 0", "note": "[Ge(OH)₄] + C₂H₂O₄ ⇌ [Ge(C₂O₄)(OH)₂(H₂O)₂].", "ωB97M-V": -2.1, "PBE0-D3(BJ)": -3.5, "r²SCAN-D4": -1.3, "LC-ωPBE-D3(BJ)": -3.4, "CCSD(T)": -5.5}, {"member": "q = −1", "note": "[Ge(OH)₅]⁻ + C₂H₂O₄ ⇌ [Ge(C₂O₄)(OH)₃(H₂O)]⁻ + H₂O.", "ωB97M-V": 12.6, "PBE0-D3(BJ)": 12.0, "r²SCAN-D4": 12.5, "LC-ωPBE-D3(BJ)": 12.4, "CCSD(T)": 11.3}, {"member": "q = −2", "note": "[Ge(OH)₆]²⁻ + C₂H₂O₄ ⇌ [Ge(C₂O₄)(OH)₄]²⁻ + 2 H₂O.", "ωB97M-V": 26.2, "PBE0-D3(BJ)": 26.6, "r²SCAN-D4": 25.8, "LC-ωPBE-D3(BJ)": 27.3, "CCSD(T)": 27.1}], "agreement": {"margin": 0.5, "all methods": {"on_each_member's_sign": {"agree": 3, "disagree": 0}, "on_each_pair's_order": {"agree": 3, "disagree": 0}}, "PBE0-D3(BJ) against ωB97M-V": {"on_each_member's_sign": {"agree": 3, "disagree": 0}, "on_each_pair's_order": {"agree": 3, "disagree": 0}, "mean_difference": -0.533, "mean_absolute_difference_as_percent_of_the_mean_size": 5.9, "mean_absolute_difference_in_changes_between_members_as_percent_of_their_mean_size": 6.4}, "r²SCAN-D4 against ωB97M-V": {"on_each_member's_sign": {"agree": 3, "disagree": 0}, "on_each_pair's_order": {"agree": 3, "disagree": 0}, "mean_difference": 0.1, "mean_absolute_difference_as_percent_of_the_mean_size": 3.2, "mean_absolute_difference_in_changes_between_members_as_percent_of_their_mean_size": 4.2}, "LC-ωPBE-D3(BJ) against ωB97M-V": {"on_each_member's_sign": {"agree": 3, "disagree": 0}, "on_each_pair's_order": {"agree": 3, "disagree": 0}, "mean_difference": -0.133, "mean_absolute_difference_as_percent_of_the_mean_size": 6.4, "mean_absolute_difference_in_changes_between_members_as_percent_of_their_mean_size": 8.5}, "CCSD(T) against ωB97M-V": {"on_each_member's_sign": {"agree": 3, "disagree": 0}, "on_each_pair's_order": {"agree": 3, "disagree": 0}, "mean_difference": -1.27, "mean_absolute_difference_as_percent_of_the_mean_size": 13.7, "mean_absolute_difference_in_changes_between_members_as_percent_of_their_mean_size": 15.2}}}, {"quantity": "the product's shortest bond from the centre to that ligand, in Å", "methods_and_checks": ["B3LYP-D4 in C-PCM water, with no outer waters. Each species' form was chosen by ωB97M-V, allowing for outer waters, and so needn't be its lowest without them, or in another method."], "members": [{"member": "q = 0", "note": "In [Ge(C₂O₄)(OH)₂(H₂O)₂].", "B3LYP-D4": 1.911}, {"member": "q = −1", "note": "In [Ge(C₂O₄)(OH)₃(H₂O)]⁻.", "B3LYP-D4": 1.96}, {"member": "q = −2", "note": "In [Ge(C₂O₄)(OH)₄]²⁻.", "B3LYP-D4": 2.044}]}]}